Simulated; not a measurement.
{"material": "amorphous SiO₂/largely crystalline HfO₂ with an oxide layer of 50% Ca and 50% Pb", "family": "dipole layers between amorphous silica and largely crystalline hafnia", "design": {"dopant": "Ca", "codopant": "Pb", "share": 50}, "added_cations_1e14_per_cm2": {"Ca": 3.63, "Pb": 3.63}, "method": "Learned potentials made this structure. NEP89 quenched the two films, and PET-MAD relaxed them, and then, with every mass set to 25 u, melted the middle of the stack at 5000 K, held it at 3200 K for 4.5 ps, cooled it to 1400 K in 9 ps and then to 100 K, and relaxed it. r²SCAN at 500 eV (PAW, Γ point, dipole correction) then relaxed it for up to 12 steps, towards 0.12 eV/Å. Atoms tagged 0 stayed where the potentials put them, and those tagged 2 moved as one body. The undoped stacks' and crystalline oxides' values were calculated beforehand in the DFT code, with the same PAW files. A threshold shift is the vacuum step of a blank, which is the same stack with a layer of HfO₂, less this stack's.", "check_against_measurements": "This method missed its check: for six elements, differences between mean shifts were 0.32 V off, where 0.25 was allowed and predicting no change gives 0.44. That supports a large change's direction, and not its size. The other quantities are unchecked. No measured shift was compared for Ca. No measured shift was compared for Pb.", "limits": "There is no silicon channel, gate metal or fixed charge, and the layer was put at the interface by hand. The potentials have no explicit long-range electrostatics. PET-MAD's energies favour large dipoles more than r²SCAN's do, so it probably exaggerates differences between layers. The slab's free faces can set its gap. The melt's height is fixed by an assumed volume for each oxide, which the added thickness mostly repeats.", "note": "This is one small glass. Its step scatters from glass to glass by 0.6 to 1.2 V, depending on the layer, so only the mean of many is a prediction. A state's shares are as the DFT code divides it among the atoms, and another division would give other shares.", "zero_of_the_shifts": "The blank only adds HfO₂ to HfO₂, which should shift nothing, yet its vacuum step lies 0.26 ± 0.05 V from that of the stack with no layer, for an unknown cause. So the zero of these shifts is unsure by about that much, and those from the blank were mostly more negative than the measured ones.", "threshold_shift_of_all_cells_V": {"mean": -0.841, "standard_error": 0.073, "cells": 128, "mean_from_the_stack_with_no_layer": -0.576}, "r2SCAN": {"vacuum_step_hafnia_less_silica_eV": -2.141, "slab_gap_eV": 3.502, "highest_filled_state_shares": {"Si": 0.03, "O": 0.83, "Hf": 0.0, "Ca": 0.01, "Pb": 0.13}, "lowest_empty_state_shares": {"Si": 0.0, "O": 0.39, "Hf": 0.38, "Ca": 0.03, "Pb": 0.2}, "threshold_shift_V": 1.29, "largest_force_left_eV_per_angstrom": 0.07, "dopants": {"Ca": {"effective_coordination_number": 4.57, "oxygen_bond_angstrom": 2.294, "share_of_its_oxygens_on_Si": 0.35, "share_of_its_oxygens_on_Hf": 0.71}, "Pb": {"effective_coordination_number": 4.0, "oxygen_bond_angstrom": 2.375, "share_of_its_oxygens_on_Si": 0.38, "share_of_its_oxygens_on_Hf": 0.62}}, "Si_O_Si_bridges": 43, "oxygens_on_one_Si": 10, "O_O_bonds": 0}, "structure_from_the_learned_potentials": {"cell_angstrom": [10.5, 10.5, 29.0], "elements": "Si O Si O O O O O O Si O O O O Si Si O Si O Si O O O O Si O Si Si O O Si O O Si Si Si O O O Si O Si O O O Si Si Si Si O O O O O O O O O O O Si Si O O Si O O Si O O O O O O O Hf Hf O O Hf O O O Hf O O Hf O Hf O O Hf O Hf O O Hf Hf O O Hf O O Hf O O O O Hf Hf Hf O O O O O Hf O Hf O O O O O O O O Hf Hf O O O Hf Hf Hf O O O O O O Hf Hf O O Ca Pb O O O Ca O Pb Ca O Pb Ca O Pb O", "tags": "0001010000110101000111100111100111110110010100100001100100011101111000111121211111212121212121111122121121212222111221222221121112212212122212221111111111111111", "positions_angstrom": [[9.522, 5.212, 6.387], [1.116, 10.161, 7.597], [8.882, 2.516, 6.38], [1.121, 9.094, 12.234], [2.77, 6.05, 5.554], [8.543, 2.846, 12.531], [8.828, 3.955, 5.603], [6.67, 3.954, 8.953], [2.35, 8.626, 5.672], [1.227, 9.735, 6.007], [1.099, 6.491, 12.857], [10.142, 4.431, 13.891], [7.623, 1.512, 6.113], [4.616, 8.217, 10.115], [9.323, 7.994, 6.326], [3.286, 4.419, 9.139], [2.025, 3.406, 5.292], [4.542, 7.228, 8.837], [2.175, 1.933, 7.342], [4.543, 9.216, 13.971], [8.568, 1.09, 10.567], [0.618, 1.865, 9.37], [4.348, 7.633, 14.112], [5.944, 7.46, 8.018], [6.15, 8.318, 6.638], [4.835, 9.585, 12.286], [0.667, 5.736, 14.241], [9.674, 7.697, 9.437], [2.781, 0.316, 9.467], [8.635, 5.38, 7.754], [1.447, 2.0, 5.885], [6.65, 9.872, 10.22], [6.319, 2.25, 10.949], [8.012, 6.842, 11.601], [10.102, 2.994, 13.007], [0.446, 3.326, 10.098], [1.71, 0.561, 5.164], [4.252, 3.158, 9.552], [7.628, 5.535, 12.389], [3.375, 7.465, 6.122], [9.518, 6.581, 5.544], [7.652, 1.705, 11.771], [7.717, 8.217, 6.219], [4.152, 5.767, 9.497], [3.365, 7.484, 7.748], [2.111, 4.739, 6.268], [0.415, 7.685, 11.935], [8.258, 4.146, 8.729], [6.875, 0.624, 7.279], [3.033, 4.495, 7.563], [9.944, 7.774, 7.832], [7.358, 0.597, 12.896], [0.561, 3.065, 11.711], [5.924, 9.937, 6.731], [8.842, 2.826, 7.978], [9.304, 9.192, 9.961], [4.935, 7.755, 5.667], [0.576, 4.932, 6.766], [10.242, 9.147, 5.638], [0.484, 7.3, 10.324], [8.154, 10.271, 9.732], [5.792, 2.658, 9.447], [5.98, 1.523, 8.271], [8.418, 6.778, 9.995], [5.722, 8.878, 11.106], [9.489, 4.09, 9.893], [9.314, 7.565, 12.326], [1.67, 0.915, 8.495], [10.326, 1.927, 6.008], [8.086, 10.448, 8.124], [1.804, 4.223, 9.804], [5.883, 9.634, 14.843], [5.133, 8.803, 19.466], [10.303, 9.161, 18.533], [1.373, 4.693, 23.831], [7.751, 10.28, 14.685], [8.378, 6.138, 22.301], [10.149, 6.646, 15.158], [8.147, 8.857, 19.714], [9.948, 7.558, 19.679], [6.736, 0.95, 18.198], [1.272, 1.101, 20.098], [6.621, 2.302, 21.825], [10.145, 2.616, 19.657], [1.366, 2.249, 23.768], [8.015, 1.407, 15.691], [3.121, 3.545, 23.407], [3.505, 6.768, 17.932], [6.623, 3.552, 23.412], [1.004, 9.612, 16.37], [4.876, 9.944, 23.828], [2.958, 2.488, 19.658], [10.12, 7.545, 21.81], [3.337, 7.68, 19.664], [8.415, 1.117, 20.177], [1.329, 3.686, 19.859], [8.461, 10.389, 18.432], [9.945, 8.342, 16.352], [6.626, 10.272, 22.014], [8.378, 9.95, 23.826], [6.719, 2.316, 19.704], [3.126, 5.016, 22.016], [9.479, 9.267, 14.613], [6.605, 7.539, 19.737], [10.122, 10.271, 22.004], [1.357, 6.79, 19.995], [3.12, 2.295, 21.82], [2.657, 9.356, 18.912], [4.876, 0.886, 22.306], [10.126, 8.799, 23.394], [1.373, 0.883, 22.293], [10.114, 2.299, 21.814], [10.027, 3.885, 17.98], [3.663, 4.014, 18.608], [8.393, 6.274, 20.16], [8.374, 2.257, 23.777], [4.876, 6.134, 22.304], [3.299, 10.149, 14.305], [3.127, 8.797, 23.398], [6.636, 7.55, 21.819], [3.129, 7.543, 21.815], [3.128, 10.268, 22.007], [4.87, 4.696, 23.836], [5.06, 5.019, 15.95], [2.816, 1.412, 17.929], [1.375, 7.502, 23.763], [4.823, 1.504, 20.083], [1.333, 0.06, 18.145], [8.292, 4.955, 18.213], [8.385, 7.506, 23.776], [6.625, 5.023, 22.022], [8.185, 9.247, 16.792], [8.374, 0.89, 22.299], [1.375, 6.13, 22.297], [4.946, 5.371, 17.854], [4.868, 2.252, 23.781], [9.619, 6.683, 17.865], [4.881, 7.503, 23.774], [8.375, 4.7, 23.832], [10.124, 5.017, 22.012], [4.931, 6.282, 20.176], [6.631, 8.8, 23.404], [10.121, 3.546, 23.404], [1.376, 9.944, 23.818], [8.354, 3.628, 19.825], [8.103, 5.654, 14.466], [3.99, 5.533, 13.963], [0.085, 1.868, 14.041], [10.028, 1.241, 18.03], [6.727, 6.43, 18.055], [9.752, 2.707, 16.047], [6.353, 3.789, 18.339], [1.56, 5.174, 17.908], [1.07, 10.272, 14.209], [7.991, 4.275, 16.276], [2.683, 0.324, 11.608], [4.635, 10.478, 18.14], [1.954, 5.26, 15.051], [6.221, 2.79, 16.125], [6.729, 7.842, 11.791]]}, "structure_after_r2SCAN": {"cell_angstrom": [10.5, 10.5, 29.0], "elements": "Si O Si O O O O O O Si O O O O Si Si O Si O Si O O O O Si O Si Si O O Si O O Si Si Si O O O Si O Si O O O Si Si Si Si O O O O O O O O O O O Si Si O O Si O O Si O O O O O O O Hf Hf O O Hf O O O Hf O O Hf O Hf O O Hf O Hf O O Hf Hf O O Hf O O Hf O O O O Hf Hf Hf O O O O O Hf O Hf O O O O O O O O Hf Hf O O O Hf Hf Hf O O O O O O Hf Hf O O Ca Pb O O O Ca O Pb Ca O Pb Ca O Pb O", "tags": "0001010000110101000111100111100111110110010100100001100100011101111000111121211111212121212121111122121121212222111221222221121112212212122212221111111111111111", "positions_angstrom": [[9.522, 5.212, 6.387], [1.116, 10.161, 7.597], [8.882, 2.516, 6.38], [0.951, 9.014, 12.189], [2.77, 6.05, 5.554], [8.425, 2.857, 12.489], [8.828, 3.955, 5.603], [6.67, 3.954, 8.953], [2.35, 8.626, 5.672], [1.227, 9.735, 6.007], [1.027, 6.409, 12.793], [10.001, 4.409, 13.804], [7.623, 1.512, 6.113], [4.582, 8.221, 10.104], [9.323, 7.994, 6.326], [3.273, 4.429, 9.136], [2.025, 3.406, 5.292], [4.542, 7.228, 8.837], [2.175, 1.933, 7.342], [4.288, 9.24, 13.879], [8.517, 1.084, 10.576], [0.618, 1.859, 9.375], [4.03, 7.669, 14.004], [5.944, 7.46, 8.018], [6.15, 8.318, 6.638], [4.691, 9.626, 12.23], [0.546, 5.682, 14.172], [9.589, 7.692, 9.411], [2.791, 0.318, 9.459], [8.635, 5.38, 7.754], [1.447, 2.0, 5.885], [6.592, 9.894, 10.197], [6.237, 2.253, 10.927], [7.85, 6.829, 11.508], [9.989, 2.966, 12.945], [0.437, 3.328, 10.087], [1.71, 0.561, 5.164], [4.227, 3.159, 9.521], [7.351, 5.496, 12.184], [3.375, 7.465, 6.122], [9.518, 6.581, 5.544], [7.55, 1.698, 11.738], [7.717, 8.217, 6.219], [4.149, 5.769, 9.499], [3.365, 7.484, 7.748], [2.111, 4.739, 6.268], [0.293, 7.586, 11.892], [8.258, 4.146, 8.729], [6.875, 0.624, 7.279], [3.033, 4.495, 7.563], [9.944, 7.774, 7.832], [7.189, 0.612, 12.855], [0.506, 3.034, 11.7], [5.924, 9.937, 6.731], [8.842, 2.826, 7.978], [9.257, 9.181, 9.985], [4.935, 7.755, 5.667], [0.576, 4.932, 6.766], [10.242, 9.147, 5.638], [0.368, 7.208, 10.29], [8.113, 10.266, 9.731], [5.764, 2.672, 9.418], [5.98, 1.523, 8.271], [8.27, 6.832, 9.914], [5.647, 8.929, 11.096], [9.487, 4.103, 9.89], [9.201, 7.37, 12.302], [1.67, 0.915, 8.495], [10.326, 1.927, 6.008], [8.086, 10.448, 8.124], [1.799, 4.223, 9.823], [5.578, 9.652, 14.809], [4.709, 8.771, 19.171], [9.904, 9.145, 18.334], [0.934, 4.694, 23.601], [7.472, 10.218, 14.626], [7.939, 6.138, 22.071], [10.026, 6.604, 15.058], [7.717, 8.841, 19.453], [9.503, 7.545, 19.455], [6.287, 0.887, 17.994], [0.852, 1.08, 19.893], [6.182, 2.303, 21.595], [9.72, 2.604, 19.45], [0.927, 2.25, 23.538], [7.742, 1.305, 15.683], [2.682, 3.546, 23.177], [3.092, 6.736, 17.694], [6.184, 3.553, 23.182], [0.714, 9.538, 16.221], [4.437, 9.944, 23.598], [2.548, 2.469, 19.424], [9.68, 7.546, 21.58], [2.916, 7.648, 19.429], [7.985, 1.095, 19.942], [0.916, 3.655, 19.651], [8.042, 10.387, 18.171], [9.65, 8.296, 16.19], [6.187, 10.273, 21.784], [7.939, 9.95, 23.596], [6.286, 2.276, 19.462], [2.687, 5.017, 21.786], [9.195, 9.203, 14.458], [6.174, 7.53, 19.501], [9.683, 10.272, 21.774], [0.928, 6.772, 19.769], [2.681, 2.296, 21.59], [2.253, 9.349, 18.743], [4.437, 0.887, 22.076], [9.686, 8.799, 23.164], [0.934, 0.884, 22.063], [9.675, 2.3, 21.584], [9.608, 3.879, 17.802], [3.258, 3.985, 18.373], [7.955, 6.257, 19.937], [7.935, 2.258, 23.547], [4.437, 6.135, 22.074], [3.046, 10.195, 14.174], [2.688, 8.798, 23.168], [6.197, 7.551, 21.589], [2.69, 7.544, 21.585], [2.688, 10.269, 21.777], [4.431, 4.696, 23.606], [4.728, 4.981, 15.705], [2.392, 1.398, 17.698], [0.936, 7.502, 23.533], [4.393, 1.492, 19.861], [0.933, 0.046, 17.979], [7.868, 4.932, 18.001], [7.946, 7.507, 23.546], [6.186, 5.023, 21.792], [7.836, 9.155, 16.588], [7.934, 0.891, 22.069], [0.936, 6.13, 22.067], [4.537, 5.337, 17.589], [4.429, 2.253, 23.551], [9.2, 6.654, 17.66], [4.442, 7.503, 23.544], [7.936, 4.701, 23.602], [9.685, 5.017, 21.782], [4.505, 6.278, 19.961], [6.192, 8.8, 23.174], [9.682, 3.547, 23.173], [0.937, 9.944, 23.588], [7.908, 3.606, 19.61], [7.989, 5.607, 14.221], [3.745, 5.566, 13.711], [-0.1, 1.838, 13.999], [9.636, 1.226, 17.833], [6.298, 6.396, 17.834], [9.426, 2.677, 15.906], [5.948, 3.737, 18.057], [1.158, 5.173, 17.696], [0.81, 10.233, 14.094], [7.664, 4.276, 16.028], [2.519, 0.325, 11.575], [4.214, 10.427, 17.811], [1.819, 5.176, 14.972], [5.902, 2.823, 15.812], [6.675, 7.936, 11.832]]}, "run_times": ["melt and quench of 2 cells with the learned potential PET-MAD, 64 runs (160 atoms): 2,418 to 5,605 s each on 4 vCPUs (AMD EPYC, Intel Xeon).", "r²SCAN relaxation, 128 runs (160 atoms): 101 to 1,026 s each on 16 vCPUs (AMD EPYC, Intel Xeon).", "HSE06 single point, 4 runs (160 atoms): 413 to 654 s each on 16 vCPUs (AMD EPYC)."]}